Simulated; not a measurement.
{"title": "Selective deposition: the packing of a layer of SiMe₂(nOct)(NMe₂) [(dimethylamino)dimethyl(octyl)silane] on bare Cu(111)", "series": [{"series": "Selective deposition: a layer of SiMe₂(nOct)(NMe₂) [(dimethylamino)dimethyl(octyl)silane] on each surface", "what_changes": "the surface"}, {"series": "Selective deposition: a layer of each inhibitor on bare Cu(111)", "what_changes": "the inhibitor"}], "layer": "a layer of SiC₁₂H₂₈N from SiMe₂(nOct)(NMe₂), held by C–Cu and N–Cu bonds", "equation": "SiMe₂(nOct)(NMe₂) → SiC₁₂H₂₈N* + ½ H₂", "notation": "A star marks what is bound to the surface.", "method": {"slab": "The slab was cut from the bulk crystal, with 4 atomic layers. The lowest 2 are held at the bulk's places. Its pattern was then repeated in a wider cell. For this record DFT relaxed all but the 54 held atoms of the slab's 108 (Cu₁₀₈), in a periodic cell of 13.08 by 13.08 Å at 120° (1.48 nm²) that is 32.5 Å high.", "dft": "Plane-wave PAW DFT, with a cutoff of 510 eV (around which the plane waves fade out), a 2×2 mesh of k-points shifted from Γ by 0.5 and 0.5 of a step, Gaussian smearing of 0.2 eV and a dipole correction. Each gas is one molecule in a box, at the same cutoff. Structures were converged on r²SCAN+rVV10's own forces, nearly always to 0.04 eV/Å, and to 0.1 unless a doubt says otherwise, by our optimiser, in which a learned potential only chooses the next point. Each energy is then a single point with a search for lower electronic states, magnetic ones included. The values in optB88-vdW, rev-vdW-DF2 and RPBE are such single points on r²SCAN+rVV10's structures, and not those methods' own minima or saddles. RPBE has no dispersion term, so can put a state that dispersion binds, as it does a large adsorbed molecule, far too high.", "form": "Its form is the product of a first reaction on the clean face: scission of one of its C–H bonds. Our rule on r²SCAN+rVV10's rates picked it as the likeliest to last, of the forms that were calculated. The hydrogen that it leaves on the face is taken to go as H₂, with no barrier calculated. The fragment may well go on to lose more, which this layer leaves out.", "search": "Molecules were added one at a time, from 309 starts in all, which the potential PET-MAD (PET-MAD-S 1.6, learned from r²SCAN without spin), with D3(BJ) added, relaxed and ranked. The molecules could change their sites, and evenly spaced starts were tried too. The best were also annealed from 450 K with a second learned potential. At each listed coverage DFT took a few steps from the best few of each search, and relaxed the lowest. A lower packing may exist."}, "known_errors": ["This method's transition states missed our check against measurements: r²SCAN+rVV10 put 18 of 19, mostly of small molecules on silicon and metals, lower against the gas than experiments do, and was off by 0.38 eV on average (76% of their mean size, or 3.7 decades in a rate at 250 °C), and rev-vdW-DF2 by 0.30 eV (59%). A second check judged r²SCAN+rVV10's mean errors by pass marks that we fixed beforehand. Its measurements are mostly of small molecules, and its desorptions mostly of weakly bound ones, near 200 K. The 55 free-energy barriers to desorption from metals were 22% off, mostly too high, which passes, but is no better than guessing one value for all (rev-vdW-DF2 was 30% off, mostly too low, and misses). Without Au and Ag r²SCAN+rVV10's error is 32%, which would miss. The 31 on bare oxides and graphite were 18% off, which passes (rev-vdW-DF2 was 29% off, and misses). The 20 prefactors of desorption were 1.5 decades off, mostly too high, which only just passes, but is no better than guessing one value for all. The 16 free-energy barriers to a first reaction on metals were 26% off, mostly too low, which misses (rev-vdW-DF2 was 26% off, mostly too low, and misses). The 14 free-energy barriers to a layer's decomposition on metals were 51% off, mostly too high, which misses, and is no better than guessing one value for all (rev-vdW-DF2 was 50% off, and misses). The worst was four times too high, in a perfect layer that left its fragments no free site, and 3 more layers gave no value. The 10 chances that a precursor reacts at a collision were 4.2 decades off, too high in 8, which misses, and is no better than guessing one value for all (rev-vdW-DF2 was 4.0 decades off, too high in 8, and misses). About half of those references are our estimates from the dose that saturates a face, whereas the calculation is for its best site. The 12 chances that H₂ or CH₄ reacts at a collision with a metal were 1.6 decades off, too high in 12, which passes (rev-vdW-DF2 was 1.0 decades off, too high in 10, and passes). The 43 full layers' densities were 27% off, which misses. On metals the outcome was right for 42 of 43 molecules that react on heating, and 18 of 27 that leave whole, which misses. Another 5 of its slowest cases hadn't ended. No rate was checked for a precursor of Mo, Ru or Hf, on a native oxide, or for any precursor on a layer.", "Of 30 random early layers that were searched again, twice as hard and from another seed, 28 (nine on conductors) were compared in r²SCAN+rVV10, as the other two had since been given another form. The full layer's count changed in 10 (36%), by one molecule in seven and by two in three, so its density is rough. At the same coverage the mean energy of adding moved by 0.05 eV on average (4% of its mean size), either way. The first molecule's moved by over 0.1 eV in five, and by 0.69 eV (32%) at most.", "Every molecule takes one form, that of the first on the clean face, and counts only if it lies about as close to the face as that. Later reactions, such as further bonds to the face or cross-links, are left out, as are the barriers to adding each molecule. The cell holds a whole number of molecules, so the density comes in steps of 0.67 per nm². A real layer has disorder and gaps that so small a cell can't show.", "Energies are electronic ones, extrapolated to no smearing, with no zero-point, thermal or entropy terms and no spin–orbit coupling. They hold for this slab and coverage, and the slab's size wasn't varied for this case.", "These are calculated steps on ideal slabs, and no forecast of whether or where a film grows, even where the methods agree. A rule that we built on such steps called 22 of 50 published cases of selective deposition rightly (44%), where always saying “no selectivity” gets 25."], "coverages": {"about": "An energy of adding is the equation's, for each molecule that was added since the row before, and is negative where that is favourable. Heights are those of each molecule's top atom above the clean face's four highest heavy atoms. The hidden share and the widest opening (a circle's diameter) are of the molecules' van der Waals spheres, seen from straight above. The spacing is the mean distance to the nearest molecule's foot. Charges are Bader's, for each molecule's largest fragment. All but the energies are r²SCAN+rVV10's.", "in_order": [{"molecules": 0, "per_nm2": 0.0, "dipole_e_Å": 0.01, "work_function_eV": 4.94}, {"molecules": 1, "per_nm2": 0.7, "energy_of_adding_eV": {"r²SCAN+rVV10": -1.18, "rev-vdW-DF2": -0.66, "optB88-vdW": -0.91, "RPBE": 2.17}, "bonds_to_the_face": {"C–Cu": {"for_each_molecule": 1.0, "mean_Å": 2.02}, "N–Cu": {"for_each_molecule": 1.0, "mean_Å": 2.2}}, "heights_Å": [5.4], "spacing_Å": 13.1, "hidden_share": 0.54, "widest_opening_Å": 6.1, "charge_e": -0.38, "dipole_e_Å": 0.9, "work_function_eV": 3.86}, {"molecules": 2, "per_nm2": 1.3, "is": "the full layer", "bonds_to_the_face": {"C–Cu": {"for_each_molecule": 2.5, "mean_Å": 2.23}, "N–Cu": {"for_each_molecule": 1.0, "mean_Å": 2.25}}, "heights_Å": [7.3, 7.3], "spacing_Å": 6.5, "hidden_share": 0.96, "widest_opening_Å": 1.1, "charge_e": -0.43, "dipole_e_Å": 1.21, "work_function_eV": 3.48}, {"molecules": 3, "per_nm2": 2.0, "is": "one more than the full layer", "bonds_to_the_face": {"C–Cu": {"for_each_molecule": 2.3, "mean_Å": 2.22}, "N–Cu": {"for_each_molecule": 1.0, "mean_Å": 2.3}}, "heights_Å": [9.6, 10.0, 10.8], "spacing_Å": 6.4, "hidden_share": 0.97, "widest_opening_Å": 1.3, "charge_e": -0.41, "dipole_e_Å": 1.51, "work_function_eV": 3.11}]}, "full_layer": {"criterion": "By our own criterion the layer is full once further molecules would each gain over 0.6 eV less than the first, on average. That is, roughly and within bounds of our own, how much more weakly a molecule could bind and still be taken up and stay at 200 °C.", "molecules": 2, "per_nm2": 1.3, "count_by_each_method_among_the_listed_coverages": {"r²SCAN+rVV10": 2, "rev-vdW-DF2": 2, "optB88-vdW": 2, "RPBE": 3}}, "values": [{"quantity": "the energy of adding the first molecule", "eV": {"r²SCAN+rVV10": -1.18, "rev-vdW-DF2": -0.66, "optB88-vdW": -0.91, "RPBE": 2.17}, "agreement": "The slab's 3 methods with dispersion agree on the sign, and span 0.52 eV, or 44% of r²SCAN+rVV10's value. RPBE, without dispersion, has the opposite sign to r²SCAN+rVV10."}, {"quantity": "the mean energy of adding a molecule, up to the full layer", "eV": {"r²SCAN+rVV10": -1.0, "rev-vdW-DF2": -0.55, "optB88-vdW": -0.84, "RPBE": 2.29}, "agreement": "The slab's 3 methods with dispersion agree on the sign, and span 0.45 eV, or 45% of r²SCAN+rVV10's value. RPBE, without dispersion, has the opposite sign to r²SCAN+rVV10."}], "notes": ["On a 3×3 mesh of k-points, r²SCAN+rVV10 moves the first molecule's energy by -0.03 eV (2%).", "On a 3×3 mesh of k-points, r²SCAN+rVV10 moves the full layer's mean energy by -0.02 eV (2%)."], "structure": {"about": "The full layer as r²SCAN+rVV10 relaxed it, in Å, without the hydrogens on carbon. The vacuum lies along +z.", "cell_in_the_plane": [[13.08, 0.0], [-6.54, 11.33]], "molecules": ["Si 6.69 -0.66 15.11; C 7.90 -1.30 13.87; C 7.08 -1.42 16.79; C 8.12 7.85 18.54; C 8.96 7.34 17.38; C 8.80 5.85 17.14; C 9.63 5.31 15.98; C 9.59 3.79 15.85; C 8.19 3.24 15.61; C 8.14 1.72 15.53; C 6.71 1.19 15.34; C 4.83 -2.64 15.02; N 5.07 -1.24 14.59; C 3.96 -0.42 15.13", "Si 4.27 5.76 15.14; C 5.58 5.18 13.96; C 4.64 5.13 16.87; C 5.65 14.55 18.59; C 6.27 14.02 17.31; C 6.06 12.52 17.12; C 6.71 11.98 15.85; C 6.71 10.46 15.73; C 5.33 9.82 15.66; C 5.42 8.31 15.47; C 4.07 7.62 15.30; C 2.67 3.58 15.02; N 2.74 4.99 14.60; C 1.54 5.67 15.12"], "atoms_of_the_face_that_they_are_bonded_to": "Cu 2.82 5.02 12.35; Cu 5.09 3.75 12.16; Cu -1.51 10.08 12.34; Cu 7.29 -0.05 12.23; Cu 0.73 8.77 12.13; Cu 2.92 10.07 12.15; Cu 5.10 6.25 12.24"}, "run_times": ["search for a layer's packing with the learned potential PET-MAD and D3(BJ), 4 runs (150 to 276 atoms): 451 to 1,673 s each on 32 vCPUs (AMD EPYC).", "r²SCAN+rVV10 relaxation, with the learned potential PET-MAD choosing the steps, 3 runs (108 to 150 atoms): 148 to 1,569 s each on 16 vCPUs (AMD EPYC, Intel Xeon).", "r²SCAN+rVV10 single point, with a search for lower electronic states, 6 runs (108 to 234 atoms): 826 to 4,679 s each on 16 vCPUs (AMD EPYC, Intel Xeon).", "anneals by molecular dynamics, and relaxations with a learned potential, and not DFT, 3 runs (150 to 234 atoms): 108 to 140 s each on one shared H100.", "r²SCAN+rVV10 start of a relaxation, with the learned potential PET-MAD choosing the steps, 15 runs (150 to 234 atoms): 192 to 1,455 s each on 16 vCPUs (AMD EPYC, Intel Xeon).", "r²SCAN+rVV10 relaxation of a molecule in the DFT code, with the learned potential PET-MAD choosing the steps (43 atoms): 110 s on 16 vCPUs (Intel Xeon).", "r²SCAN+rVV10 single point of a molecule in the DFT code, with a search for lower electronic states (43 atoms): 427 s on 16 vCPUs (Intel Xeon).", "r²SCAN+rVV10 relaxation of a molecule in the DFT code, with the learned potential PET-MAD choosing the steps (2 atoms): 13 s on 8 vCPUs (AMD EPYC).", "r²SCAN+rVV10 single point of a molecule in the DFT code, with a search for lower electronic states (2 atoms): 14 s on 8 vCPUs (AMD EPYC).", "search for a layer's weakest molecule with the learned potential PET-MAD and D3(BJ) (192 atoms): 110 s on 16 vCPUs (AMD EPYC).", "rev-vdW-DF2 single point, with a search for lower electronic states, 5 runs (108 to 234 atoms): 1,341 to 2,703 s each on 16 vCPUs (AMD EPYC, Intel Xeon).", "optB88-vdW single point, with a search for lower electronic states, 5 runs (108 to 234 atoms): 447 to 2,866 s each on 16 vCPUs (AMD EPYC, Intel Xeon).", "RPBE single point, with a search for lower electronic states, 5 runs (108 to 234 atoms): 427 to 1,160 s each on 16 vCPUs (AMD EPYC, Intel Xeon).", "rev-vdW-DF2 single point of a molecule in the DFT code, with a search for lower electronic states (43 atoms): 35 s on 16 vCPUs (AMD EPYC).", "optB88-vdW single point of a molecule in the DFT code, with a search for lower electronic states (43 atoms): 96 s on 16 vCPUs (Intel Xeon).", "RPBE single point of a molecule in the DFT code, with a search for lower electronic states (43 atoms): 38 s on 16 vCPUs (Intel Xeon).", "rev-vdW-DF2 single point of a molecule in the DFT code, with a search for lower electronic states (2 atoms): 14 s on 8 vCPUs (AMD EPYC).", "optB88-vdW single point of a molecule in the DFT code, with a search for lower electronic states (2 atoms): 14 s on 8 vCPUs (AMD EPYC).", "RPBE single point of a molecule in the DFT code, with a search for lower electronic states (2 atoms): 7 s on 8 vCPUs (AMD EPYC).", "r²SCAN+rVV10 single point, with a search for lower electronic states, 3 runs (108 to 192 atoms): 937 to 2,444 s each on 32 vCPUs (AMD EPYC, Intel Xeon)."]}